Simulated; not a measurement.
{"formula": "Ba4As2Se", "space_group": "Fd-3m", "property": "band gap", "method": {"name": "HSE06, without phonons or spin–orbit coupling, but for the values that name the coupling", "program": "dft", "known_error": "In our tests on 150 semiconductors to which it gave 1 to 4 eV, HSE06 missed the measured gap by 0.3 eV on average, and was up to about 1 eV too narrow in ionic ones."}, "structure": {"origin_choice": 2, "cell": {"a": 13.628}, "sites": [["Ba", "32e", 0.2384, 0.2384, 0.2384], ["As", "16c", 0, 0, 0], ["Se", "8b", 0.375, 0.375, 0.375]], "relaxed_in": "r²SCAN+rVV10", "starting_structure": "a calculated one from the Alexandria database"}, "values": {"band_gap_eV": 1.65, "gap_type": "direct", "valence_top_at": "Γ", "conduction_bottom_at": "Γ", "least_direct_gap_eV": 1.65, "band_gap_with_spin_orbit_eV": 1.6}, "ground_state": {"method": "r²SCAN+rVV10", "program": "dft", "energy_above_hull_meV_per_atom": 126, "band_gap_eV": 1.21, "magnetic_order": "none"}, "notes_on_the_results": {"notes": ["The gap with spin–orbit coupling is HSE06's, less the 0.05 eV that the coupling takes from the gap in r²SCAN on this structure."]}, "run_times": {"this_property": ["HSE06 single point with band energies (14 atoms, 3×3×3 k-mesh, bands at 4 k-points): 44 s on 16 vCPUs (AMD EPYC).", "r²SCAN single point, 2 runs (14 atoms): 10 s (16 k-points) and 16 s (4×4×4 k-mesh) on 4 vCPUs (AMD EPYC).", "r²SCAN single point with band energies, 2 runs (14 atoms, 16 k-points): 16 s (bands at 9 k-points) and 27 s (bands at 22 k-points) on 4 vCPUs (AMD EPYC).", "r²SCAN+SOC single point with band energies (14 atoms, 16 k-points, with a search for the band edges over many further k-points): 17 s on 16 vCPUs (AMD EPYC).", "Together these used 21 vCPU-minutes.", "Of these, the runs added for a study of the band edges with spin–orbit coupling (methods run: r²SCAN, r²SCAN+SOC) used 9.1 vCPU-minutes.", "A calculation may also rest on runs that weren't added for it."]}}